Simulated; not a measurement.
{"formula": "Tb(IO3)3", "space_group": "P2_1/c", "property": "effective masses", "method": {"name": "r²SCAN without spin–orbit coupling or phonons, as the bare bands' conductivity masses, averaged over each edge's carriers at 300 K", "program": "Our DFT code and BoltzTraP2 26.3.1"}, "notes": ["A carrier's mass is the harmonic mean over directions.", "The distance to the next band is the least at one k-point, among the states within 0.1 eV of the edge.", "A density-of-states mass gives the effective density of states at 300 K, and can lie under the conductivity mass where a band isn't parabolic.", "Spin–orbit coupling on its heavy atoms can change the masses markedly.", "Real 4f levels, which are left out, can lie within the gap, and then take the place of a band edge.", "Coordinates of k are in the reciprocal axes of the conventional cell.", "The remaining notes are on the crystal's structure and ground state.", "Tb is calculated as trivalent, with its 4f electrons held in the core, so their moment and levels are left out. Its PAW file is pslibrary's, regenerated with an added f projector that was set by agreement with VASP.", "Tb's filled 4f level can really lie above the anions' bands, and narrow the gap greatly.", "The gap in r²SCAN is usually too narrow, unless a real 4f level lies inside it.", "The ground state's values with spin–orbit coupling are our DFT code's without it, plus the changes that VASP finds in r²SCAN, since our DFT code can't add it with our PAW files that hold 4f electrons in the core."], "caution": "Some of these results are doubtful; see the notes after them.", "structure": {"cell": {"a": 8.739, "b": 6.019, "c": 16.55, "beta": 114.61}, "sites": [["Tb", "4e", 0.1462, 0.2118, 0.1029], ["I", "4e", 0.0757, 0.185, 0.3563], ["I", "4e", 0.3564, 0.6478, 0.5213], ["I", "4e", 0.4185, 0.5985, 0.8012], ["O", "4e", 0.0569, 0.0583, 0.6882], ["O", "4e", 0.0915, 0.6083, 0.6691], ["O", "4e", 0.1184, 0.1222, 0.4704], ["O", "4e", 0.1288, 0.6211, 0.4892], ["O", "4e", 0.3432, 0.5877, 0.8883], ["O", "4e", 0.3423, 0.1746, 0.2557], ["O", "4e", 0.354, 0.0694, 0.9423], ["O", "4e", 0.3635, 0.0121, 0.6363], ["O", "4e", 0.3954, 0.0257, 0.1183]], "relaxed_in": "r²SCAN", "starting_structure": "a calculated one from the Materials Project"}, "values": {"electron_mass_mₑ": 2.3, "electron_masses_by_direction_mₑ": {"at 5° from a": 1.3, "along b": 2.7, "at 5° from the normal to the ab plane": 6.6}, "electron_density_of_states_mass_mₑ": 2.5, "effective_density_of_conduction_states_at_300_K_per_cm3": 1e+20, "conduction_bottom_at": "zone-boundary point k = (0.5, 0, 0)", "distance_to_the_next_conduction_band_eV": 0.0, "hole_mass_mₑ": 5.4, "hole_masses_by_direction_mₑ": {"at 16° from c": 3.1, "along b": 8.2, "at 16° from the normal to the bc plane": 8.5}, "hole_density_of_states_mass_mₑ": 4.4, "effective_density_of_valence_states_at_300_K_per_cm3": 2.3e+20, "valence_top_at": "Γ", "distance_to_the_next_valence_band_eV": 0.0}, "ground_state": {"method": "r²SCAN", "program": "our DFT code", "energy_above_hull_meV_per_atom": 0, "magnetic_order_without_4f_moments": "none"}, "notes_on_the_results": {"on_the_method": {"known_error": "We have no test on bands as narrow as its holes', whose masses depend strongly on the functional, and whose real carriers often hop as small polarons."}}, "run_times": {"this_property": ["Our DFT code, r²SCAN single point with band energies, 5 runs (52 atoms, 18 k-points): from 28 s (bands at 28 k-points) to 3.6 min (bands at 320 k-points) on 16 vCPUs (AMD EPYC), summing to 12 min.", "BoltzTraP2, band interpolation and Boltzmann transport (52 atoms, 18 bands, 445 irreducible k-points): 8 s on 4 vCPUs (AMD EPYC).", "Together these used 3.1 vCPU-hours."]}}